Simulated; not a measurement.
{"formula": "RbSc(SeO3)2", "space_group": "P6_3mc", "property": "Seebeck coefficient against doping and temperature", "of": {"carriers": "holes"}, "method": {"name": "Boltzmann equation at a constant relaxation time, on r²SCAN's bands with spin–orbit coupling", "program": "The DFT code and BoltzTraP2 26.3.1", "known_error": "In our only tests with gaps over 1 eV in r²SCAN, on three oxides and TiCoSb, whose gaps reach 2.2 eV, it fell short of all 14 measured coefficients, typically by a third. Our checks add no k-points between the lines that a note describes, so a value can occasionally be off by several times what they show, above all where many bands cross near an edge, as in a supercell."}, "notes": ["Each mass is that of one parabolic band with as many holes and the same conductivity or Seebeck coefficient.", "The values without an axis are for grains of all orientations side by side.", "While one sign of carrier conducts, the coefficient depends on how the relaxation time changes with energy, and not on its length. The second set of values has scattering in proportion to the density of states, which in doped crystals missed measurements by more, nearly always falling short, and sometimes had the wrong sign.", "Doping only moves the Fermi level in the static crystal's bands, which is crude at 10²¹ per cm³. Phonon drag and polarons are left out, and whether the crystal can be so doped or so heated isn't calculated.", "The remaining notes are on the crystal's structure and ground state.", "The gap in r²SCAN is typically 20 to 30% too narrow, by our tests."], "caution": "Some of these results are doubtful; see the notes after them.", "values": {"net_doping_per_cm3": [1e+18, 1e+19, 1e+20, 1e+21], "seebeck_coefficient_microvolt_per_K": {"300 K": [684, 486, 288, 97], "600 K": [747, 548, 350, 156], "900 K": [788, 589, 391, 196]}, "seebeck_coefficient_with_scattering_by_density_of_states_microvolt_per_K": {"300 K": [667, 468, 269, 63], "600 K": [713, 515, 316, 116], "900 K": [756, 557, 359, 163]}, "seebeck_coefficient_by_axis_microvolt_per_K": {"a": {"300 K": [694, 495, 296, 97], "600 K": [750, 552, 353, 158], "900 K": [800, 602, 404, 211]}, "c": {"300 K": [677, 478, 281, null], "600 K": [null, null, null, null], "900 K": [null, null, null, null]}}, "conductivity_over_relaxation_time_1e18_per_ohm_m_s": {"300 K": [0.0085, 0.085, 0.85, null], "600 K": [0.0066, 0.066, 0.65, 5.7], "900 K": [0.0048, 0.048, 0.47, 4.2]}, "conductivity_over_relaxation_time_by_axis_1e18_per_ohm_m_s": {"a": {"300 K": [0.0056, 0.056, 0.56, 5.6], "600 K": [0.0045, 0.045, 0.45, 3.9], "900 K": [0.0034, 0.034, 0.34, 3.0]}, "c": {"300 K": [0.014, 0.14, 1.4, null], "600 K": [null, null, null, null], "900 K": [null, null, null, null]}}, "fermi_level_below_the_valence_band_top_eV": {"300 K": [-0.15, -0.09, -0.03, 0.06], "600 K": [-0.35, -0.23, -0.11, 0.02], "900 K": [-0.58, -0.4, -0.22, -0.03]}, "conductivity_mass_in_electron_masses": {"300 K": [3.3, 3.3, 3.3, null], "600 K": [4.3, 4.3, 4.3, 5.0], "900 K": [5.9, 5.9, 6.0, 6.7]}, "seebeck_mass_in_electron_masses": {"300 K": [4.4, 4.4, 4.3, 3.5], "600 K": [3.6, 3.6, 3.5, 3.2], "900 K": [3.3, 3.3, 3.2, 3.1]}, "highest_power_factor_over_relaxation_time_1e10_W_per_m_K2_s": {"300 K": null, "600 K": 14, "900 K": 16}, "doping_at_that_power_factor_per_cm3": {"300 K": null, "600 K": 7e+20, "900 K": 1e+21}, "seebeck_coefficient_at_that_power_factor_microvolt_per_K": {"300 K": null, "600 K": 184, "900 K": 196}, "gap_of_these_bands_eV": 4.72}, "structure": {"cell": {"a": 5.622, "c": 12.263}, "sites": [["Rb", "2b", "1/3", "2/3", 0], ["Sc", "2b", "1/3", "2/3", 0.3092], ["Se", "2a", 0, 0, 0.3441], ["Se", "2b", "1/3", "2/3", 0.6527], ["O", "6c", 0.1559, 0.8441, 0.4084], ["O", "6c", 0.4904, 0.5096, 0.7119]], "relaxed_in": "r²SCAN", "starting_structure": "a measured one from the Crystallography Open Database"}, "ground_state": {"method": "r²SCAN", "program": "dft", "energy_above_hull_meV_per_atom": 0, "magnetic_order": "none"}, "notes_on_the_results": {"notes": ["The bands have a gap of 4.72 eV, against a gap of 4.72 eV without spin–orbit coupling.", "The sums count the calculated bands' states within 1.2 eV of the band edges, with BoltzTraP2's limit on the Fermi function's argument (fd._FD_XMAX) set to 60. For the second set, our script finds the mean squared velocity at each energy in bins of 0.005 meV, on up to eight randomly shifted k-meshes.", "BoltzTraP2 interpolated the bands from 126 k-points that symmetry leaves distinct, and misses further points near the edges by about 1 meV. The crystal's lattice planes lie up to 12.3 Å apart, so each k-point near a band edge was put on a line of 12 across the zone, at right angles to those planes. As a check, the sums were repeated with lines of half as many, and with a Fourier series that is smoother from one line to the next, each time with other random shifts. That changes the given tables of Seebeck coefficients and conductivities by 5% or less, with a coefficient's size taken as at least 86 μV/K and at most 500. Any that it changes by over 5%, or doesn't give, is null, as is an axis's coefficient wherever its conductivity is. So is any mass or power factor that rests on one, or itself changes by over 10%, or whose best doping isn't settled.", "The highest power factor is sought among the dopings of 10¹⁷ to 10²¹ per cm³ that give the coefficient the carriers' own sign, and leave the Fermi level within 0.5 eV of the gap. At 900 K it is still rising at one of those limits."]}, "run_times": {"this_property": ["r²SCAN+SOC single point with band energies, 2 runs (20 atoms, 32 k-points): 24 s (bands at 16 k-points) and 55 s (bands at 75 k-points) on 16 vCPUs (AMD EPYC).", "r²SCAN+SOC single point with band energies (20 atoms, 32 k-points, bands at 73 k-points): 58 s on 16 vCPUs (Intel Xeon).", "BoltzTraP2, band interpolation and Boltzmann transport, 3 runs (20 atoms, 50 bands): from 33 s to 41 s (both of those: 126 irreducible k-points) on 4 vCPUs (AMD EPYC), summing to 1.9 min.", "Together these used 44 vCPU-minutes."]}}